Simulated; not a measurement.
{"formula": "AgTeSe2", "space_group": "P4/mmm", "property": "relaxed structure and formation energy", "method": {"name": "r²SCAN+rVV10", "program": "dft", "known_error": "On compounds with a large volume per atom in our tests, it missed measured formation enthalpies by 0.06 eV per atom and volumes by 1.7% on average. Its competing phases and elements may have used any of our builds. Put on one zero, their energies agreed within 0.13 meV per atom in nine of ten, but about one magnetic run in fifty ended in another state."}, "notes": ["The values with spin–orbit coupling rest on a further run, with no atom moved. All the others leave it out.", "The hull is built from a list of measured and predicted phases of these elements, in the same method. Most of those were relaxed by a learned potential and then loosely by DFT, which in a few left the potential's cell as it was.", "In our tests the cohesive energies of 22 transition metals missed by 0.4 eV per atom on average, and a compound carries its elements' errors in proportion.", "The states at the Fermi level are averaged over about 0.1 eV.", "A label such as Se1 counts that element's sites, in the structure's order.", "The formation energy is relative to fcc Ag, trigonal Te and trigonal Se.", "Our list of phases has no other structure of this formula, so none was compared."], "structure": {"cell": {"a": 4.062, "c": 5.681}, "sites": [["Ag", "1a", 0, 0, 0], ["Te", "1d", 0.5, 0.5, 0.5], ["Se", "1b", 0, 0, 0.5], ["Se", "1c", 0.5, 0.5, 0]], "relaxed_in": "r²SCAN+rVV10", "before_relaxation": {"source": "a calculated one from the Alexandria database", "space_group": "P4mm", "cell": {"a": 4.131, "c": 5.942}, "sites": [["Ag", "1a", 0, 0, 0], ["Te", "1b", 0.5, 0.5, 0.4925], ["Se", "1a", 0, 0, 0.459], ["Se", "1b", 0.5, 0.5, 0.9237]]}}, "values": {"formation_energy_eV_per_atom": -0.037, "energy_above_hull_meV_per_atom": 30, "cohesive_energy_eV_per_atom": 2.81, "band_gap_eV": 0.0, "states_at_fermi_level_per_eV_per_atom": 0.47, "unenhanced_sommerfeld_coefficient_mJ_per_K2_per_mol_of_atoms": 1.12, "density_g_per_cm3": 6.97, "volume_Å3_per_atom": 23.43, "magnetic_order": "none", "formation_energy_with_spin_orbit_eV_per_atom": -0.034, "band_gap_with_spin_orbit_eV": 0.0, "states_at_fermi_level_with_spin_orbit_per_eV_per_atom": 0.5, "dimensions_of_bonding": 3, "is_polar": false, "nearest_neighbours_Å": {"Ag–Se": 2.84, "Te–Se": 2.84}, "neighbours": {"Ag": "6 Se (2 at 2.84 and 4 at 2.87 Å) [AgSe₆ octahedron]", "Te": "6 Se (2 at 2.84 and 4 at 2.87 Å) [TeSe₆ octahedron]", "Se1": "2 Ag at 2.84 Å and 4 Te at 2.87 Å", "Se2": "2 Te at 2.84 Å and 4 Ag at 2.87 Å"}, "lowest_mixture_of_other_formulas": [{"formula": "AgSe2", "space_group": "Pa-3", "share_of_atoms": 0.5, "formation_energy_eV_per_atom": -0.088, "structure_is_by_analogy": true}, {"formula": "Te2Se", "space_group": "C2", "share_of_atoms": 0.375, "formation_energy_eV_per_atom": -0.019, "structure_is_from": "our own calculations"}, {"formula": "Ag2Se", "space_group": "P2_12_12_1", "share_of_atoms": 0.125, "formation_energy_eV_per_atom": -0.125, "structure_is_from": "the Materials Project"}], "energy_above_that_mixture_meV_per_atom": 30}, "notes_on_the_results": {"notes": ["DFT reaches this structure both by itself and after a learned potential has taken the relaxation's first steps. No distortion of lower symmetry was looked for, except any that an order of spins or orbitals brings, so the crystal may be unstable against one.", "The crystal's relaxation began in space group P4mm with 4 atoms in the primitive cell, and ended within 0.03 Å of the higher symmetry of space group P4/mmm.", "Through its 6 Se, Ag shares edges with 4 Ag and 8 Te, and corners with 6 Ag (Ag–Se–Ag 180°). Through its 6 Se, Te shares edges with 8 Ag and 4 Te, and corners with 6 Te (Te–Se–Te 180°).", "The relaxed crystal is itself among the listed phases, one from Alexandria.", "No lower state came from starting with parallel spins."]}, "run_times": {"relaxation_and_ground_state": ["The learned potential PET-MAD, first guess at the structure, which DFT may not use (4 atoms): 15 s on 4 vCPUs (AMD EPYC).", "r²SCAN+rVV10 single point, 5 runs (4 atoms): from 5 s (96 k-points, spin-polarised) to 13 s (360 k-points, spin-polarised, light settings) on 4 vCPUs (Intel Xeon), summing to 45 s.", "r²SCAN+rVV10 relaxation, 4 runs (4 atoms): from 9 s (150 k-points, 8 steps) to 72 s (2,268 k-points, 5 steps) on 4 vCPUs, summing to 1.7 min.", "r²SCAN+rVV10 single point with band energies (4 atoms, 490 k-points, bands at 205 k-points): 13 s on 4 vCPUs (Intel Xeon Platinum 8488C).", "r²SCAN+rVV10 single point with density of states (4 atoms, 1,372 k-points): 15 s on 4 vCPUs (Intel Xeon 6975P-C).", "r²SCAN+rVV10+SOC single point with density of states (4 atoms, 1,372 k-points): 27 s on 16 vCPUs (Intel Xeon).", "Together these used 20 vCPU-minutes."]}}